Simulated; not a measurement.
{"material": "amorphous SiO₂/largely crystalline HfO₂ with an oxide layer of 75% Ti and 25% Y", "family": "dipole layers between amorphous silica and largely crystalline hafnia", "design": {"dopant": "Ti", "codopant": "Y", "share": 25}, "added_cations_1e14_per_cm2": {"Ti": 5.44, "Y": 1.81}, "method": "Learned potentials made this structure. NEP89 quenched the two films, and PET-MAD relaxed them, and then, with every mass set to 25 u, melted the middle of the stack at 5000 K, held it at 3200 K for 4.5 ps, cooled it to 1400 K in 9 ps and then to 100 K, and relaxed it. r²SCAN in our DFT code at 500 eV (PAW, Γ point, dipole correction) then relaxed it for up to 12 steps, towards 0.12 eV/Å. Atoms tagged 0 stayed where the potentials put them, and those tagged 2 moved as one body. The undoped stacks' and crystalline oxides' values were calculated beforehand in our DFT code, with the same PAW files. A threshold shift is the vacuum step of a blank, which is the same stack with a layer of HfO₂, less this stack's.", "check_against_measurements": {"summary": "This method missed its check against measured shifts twice. At first, against the stack with no layer, only three of La, Al, Y, Mg and Sc had the right sign, where four were asked. The blank was brought in after that, and Ti, Ta, Sr and three lanthanides were tried, the last with Y standing in for them in the melt. Differences between layers were then 0.32 V off (root mean square), where 0.25 was allowed and predicting no change gives 0.44. Against the blank, ten of the 11 shifts were too negative, and two of the three measured as positive weren't reproduced. The most negative shift was about twice the largest reported for it, and for the four new elements with negative measured shifts, differences were no better than predicting none. So the check supports a large change's direction, and not its size. Most measured doses are unknown, and two values are inferred from abstracts. The other elements, and the gap, thickness and energy, are unchecked.", "properties": {"threshold shift": {"bar": "missed, with differences between layers 0.32 V off, where 0.25 was allowed and predicting no change gives 0.44, and two of three measured positive shifts not reproduced", "least_change_taken_as_resolved": "0.75 V"}}}, "limits": "There is no silicon channel, gate metal or fixed charge, and the layer was put at the interface by hand. The potentials have no explicit long-range electrostatics. PET-MAD's energies favour large dipoles more than r²SCAN's do, so it probably exaggerates differences between layers. The slab's free faces can set its gap. The melt's height is fixed by an assumed volume for each oxide, which the added thickness mostly repeats.", "zero_of_the_shifts": "The blank only adds HfO₂ to HfO₂, which should shift nothing, yet its vacuum step lies 0.26 ± 0.05 V from that of the stack with no layer, for an unknown cause. So the zero of these shifts is unsure by about that much, and those from the blank were mostly more negative than the measured ones. This layer's mean shift is negative from the blank and positive from the stack with no layer, so the calculation doesn't show which way it moves a threshold.", "cells": 127, "threshold_shift_V": {"mean": -0.105, "standard_error": 0.063}, "added_thickness_angstrom": {"mean": 2.466, "standard_error": 0.021}, "slab_gap_r2SCAN_plus_HSE06_opening_eV": {"mean": 4.298, "standard_error": 0.041}, "energy_per_cation_from_crystalline_oxide_eV": {"mean": 0.044, "standard_error": 0.033}, "single_cells_shifts_V": [1.02, 0.33, -0.34, 0.46, 0.18, 0.23, 0.48, -0.54, 1.25, -0.77, -0.8, -0.1, -0.75, -0.37, -0.85, 0.4, 0.4, 0.17, 1.2, -1.4, -0.3, -0.04, 1.11, -0.43, -0.33, -0.32, -0.1, -0.67, -0.05, -0.98, -0.82, -0.18, 0.06, 0.45, -0.27, -1.06, -0.44, -0.1, -1.95, 1.01, 0.11, 0.46, -0.94, 1.1, 0.65, 0.61, 1.19, -0.02, -0.27, 0.58, 0.26, -0.49, -0.43, 0.16, -0.37, -0.34, -1.52, 1.11, -0.63, 0.11, 0.42, 0.3, 0.76, -0.07, -0.09, 0.63, 1.15, -1.67, 1.47, -0.2, 0.9, 0.37, 0.01, -0.11, -0.16, -2.33, -0.33, -0.11, -0.1, -0.89, 0.14, -0.64, -0.57, 0.59, -0.88, -0.23, 0.62, -0.95, -1.63, 1.01, -1.12, 0.27, 0.76, -0.12, -0.16, -0.24, -0.55, -0.5, -1.04, -0.73, 0.89, 0.23, -0.25, 0.24, -0.94, -0.46, -0.06, -0.74, -0.2, -0.05, -0.95, 0.4, -0.22, 0.07, 0.66, 0.07, -1.1, -0.08, -0.01, 0.21, -0.3, -1.4, 0.66, -0.11, -0.42, -0.19, 0.65], "report": "Means over 127 cells, each ± its standard error. Learned potentials melted, quenched and relaxed them, and r²SCAN relaxed their middles further.\nLeft out: 1 because the gap was under 0.2 eV.\nThreshold shift from the blank: −0.10 ± 0.06 V. Single cells scatter by 0.71 V, with quartiles of −0.49, −0.10 and +0.38 V.\nThat is a dipole of −0.04 ± 0.02 D for each added cation, counted positive where the hafnia's side is positive.\nFrom the stack with no layer, the shift would be +0.16 ± 0.07 V. The check against measurements didn't settle which zero is better. The two zeros give opposite signs here.\nFormal ionic charges on the same atoms, with no electronic screening, would give −0.66 ± 0.30 V from the blank.\nIn 4 of the cells, HSE06 at fixed atoms moves the shift by +0.02 ± 0.02 V. That isn't included.\nMeasured with Ti alone, in other stacks: about +0.25 V for 1 nm of its oxide (Maeng et al., Applied Physics Letters 96, 082905, 2010).\nMeasured with Y alone, in other stacks: −0.14 V for 0.1 nm of its oxide, and −0.22 V for 0.7 nm (Zheng et al., IEEE Transactions on Electron Devices, 2022).\nTi: effective coordination number 4.3, with Ti–O bonds of 1.87 Å. Of its oxygens, 32% also bind Si and 56% Hf. Its depths have a standard deviation of 1.9 Å.\nY: effective coordination number 5.3, with Y–O bonds of 2.26 Å. Of its oxygens, 37% also bind Si and 54% Hf. Its depths have a standard deviation of 1.9 Å.\nAgainst the stack with no layer, Si–O–Si bridges change by −2.0 ± 0.2 a cell, and oxygens on just one Si by +4.1 ± 0.4. Against the blank, whose HfO₂ itself opens about two bridges, they change by +0.0 ± 0.2 and −0.0 ± 0.4.\nThickness added to the stack with no layer: +2.47 ± 0.02 Å. The melt was held 2.45 Å taller, by an assumed 33.8 Å³ for each added cation with its oxygen, so this thickness mostly repeats an input.\nGap of the whole slab: 4.30 ± 0.04 eV, against 5.09 in the blank. It is r²SCAN's mean of 3.00 eV, plus the 1.29 eV that HSE06 adds in 4 of the cells.\nIn r²SCAN the highest filled state lies 95% on O, with 38% in the two unmelted outer layers. In r²SCAN the lowest empty state lies 76% on Ti, 20% on O, with 1% in the two unmelted outer layers. A state's shares are as our DFT code divides it among the atoms, and another division would give other shares.\nEnergy to take in a cation from TiO₂ (space group 136, relaxed in r²SCAN in VASP) and Y₂O₃ (space group 206, relaxed in r²SCAN in VASP): +0.04 ± 0.03 eV. It includes what the fast quench leaves in the glass.\nr²SCAN's root mean square force on the melted atoms was 0.17 eV/Å before it relaxed them. The largest force left in a cell has a median of 0.09 eV/Å, and is at most 1.18.", "run_times": ["melt and quench of 2 cells with the learned potential PET-MAD, 64 runs (167 atoms): 3,027 to 7,310 s each on 4 vCPUs (AMD EPYC, Intel Xeon).", "r²SCAN relaxation in our DFT code, 128 runs (167 atoms): 113 to 884 s each on 16 vCPUs (AMD EPYC, Intel Xeon).", "HSE06 single point in our DFT code, 4 runs (167 atoms): 478 to 940 s each on 16 vCPUs (AMD EPYC, Intel Xeon)."]}